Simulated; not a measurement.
{"formula": "Mg2Rh3Bi", "space_group": "P-3m1", "property": "optical response and colour of a metal", "method": {"name": "r²SCAN", "program": "dft", "known_error": "In our tests on 21 metals, its reflectance near 633 nm missed the measured one by 4 percentage points in the median, but by 19 to 28 in copper, TiN and AuAl₂, and in an earlier test by 38 in VN."}, "notes": ["The spectrum is that of independent particles, without local fields or spin–orbit coupling. The free electrons' damping isn't calculated, but taken as 0.1 eV. The transitions between bands are smeared by 0.1 eV, and their lifetimes, which would smooth peaks and dips, are left out.", "A reflectance is a flat surface's at normal incidence, and the colour is that of its mirror reflection in daylight. They and ε are means over polarisations. The film is free-standing and has that mean ε, and the sunlight is AM1.5G. The sphere is far smaller than the wavelength, and a value for a range is a mean over photon energy. The dip is the lowest clear local minimum from 390 to 750 nm, and its place is only rough.", "The lowest plasmon is taken as the first energy at which ε₁ rises through zero with an ε₂ under 2, or under 5 if that zero is sharp. The strongest peak of energy loss can lie far higher. Over 8 eV ε₁ often grazes zero, so the plasmon can be many eV wide, and another zero could have counted. Its energy hasn't been tested against measurement."], "values": {"unscreened_plasma_energy_of_free_electrons_eV": 3.53, "least_unscreened_plasma_energy_over_polarisations_eV": 3.35, "polarisation_of_plasmon_and_onset": "along c", "lowest_plasmon_eV": 17.22, "interband_onset_eV": null, "reflectance_percent": {"450 nm": 49, "550 nm": 56, "633 nm": 54, "650 nm": 53}, "permittivity_at_633_nm": {"ε1": 3.1, "ε2": 23}, "dip_in_reflectance": {"wavelength_nm": 740, "reflectance_percent": 51}, "interband_ε2": {"0.5 eV": 28, "0.75 eV": 42, "1 eV": 36, "1.25 eV": 24, "1.5 eV": 21, "2 eV": 23, "3 eV": 11, "5 eV": 9.0}, "colour_CIELAB": {"L*": 79, "a*": -3, "b*": 6, "C*": 6}, "sunlight_absorbed_by_an_opaque_piece_percent": 45, "daylight_through_a_10_nm_film_percent": 22, "width_of_hyperbolic_range_eV": 0.0, "absorption_of_a_small_sphere_in_water_um2_per_um3": {"400 to 700 nm": 17, "700 to 1350 nm": 5.5}, "mean_interband_ε2_from_800_to_2500_nm": 31}, "structure": {"cell": {"a": 4.49, "c": 5.499}, "sites": [["Mg", "2d", "1/3", "2/3", 0.1492], ["Rh", "1a", 0, 0, 0], ["Rh", "2d", "1/3", "2/3", 0.6648], ["Bi", "1b", 0, 0, 0.5]], "relaxed_in": "r²SCAN", "starting_structure": "a calculated one from the Alexandria database"}, "ground_state": {"method": "r²SCAN", "program": "dft", "energy_above_hull_meV_per_atom": 25, "magnetic_order": "none"}, "notes_on_the_results": {"notes": ["The free electrons' plasma energy is 3.53 eV (3.3 across c and 3.9 along c). The plasmon is given for light polarised along c, where the crystal conducts best. That polarisation's ε₁ first rises through zero at 0.58 eV, but with an ε₂ of 41 that is too damped to count as a plasmon. The lowest zero that is sharp, or has little loss, is the plasmon at 17.22 eV. By axis, the lowest plasmons are: 6.29 eV (a zero at 0.47 eV is too damped) across c and none under 8 eV (a zero at 0.58 eV is too damped) along c.", "Up to 8 eV, the mean ε₂ of the transitions between bands has local peaks of 42 at 0.8 eV, 9.1 at 5.1 eV and 6.8 at 7.0 eV. For light polarised along c, the ε₂ of the transitions between bands is already over 1 at 0.3 eV, the lowest energy that is looked at, so no onset is given. A clear window, in which it stays under 1 just above the plasmon, is looked for only where the plasmon lies under 5 eV.", "At 633 nm, depending on the polarisation, it reflects 55% across c and 52% along c, a contrast of 3 points.", "Between 0.5 and 5 eV, a small sphere of it in water absorbs with its most prominent peak at 3.88 eV, where its cross-section for each volume is 41 μm² per μm³ and ε is 0.91 + 7.1i for the polarisation that absorbs most. The sphere's plasmon needs ε₁ near −3.5 and a small ε₂.", "From 6.58 eV to 7.09 eV, ε₁ is negative for one polarisation and positive for another, and that is the widest of several such stretches. But to count as hyperbolic it has to be larger in size than ε₂ in both, and no such range is 0.05 eV wide. Within that stretch it comes nearest at 6.94 eV, where ε is 1.4 + 6.8i across c and −1.3 + 6.1i along c."]}, "run_times": {"this_property": ["r²SCAN single point with independent-particle optics (6 atoms, 800 k-points, 89 bands, k·p interpolation between the k-points): 51 s on 4 vCPUs (AMD EPYC)."]}}